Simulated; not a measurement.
{"formula": "CaMgSiO4", "space_group": "Pnma", "property": "relaxed structure and ground state", "method": {"name": "PBE0", "program": "dft", "in_general": "The crystal is relaxed with density functional theory in a plane-wave PAW code, using PBE0, a hybrid functional with a quarter of exact exchange, with spin. DFT starts from a learned potential's guess (PET-MAD or PET-OMat) where that lies near the starting structure, and from the starting structure too where the guess goes far. A few collinear magnetic orders are tried wherever a moment survives, and the relaxation keeps the starting symmetry unless such an order lowers it. All this is at 0 K, for perfectly ordered crystals, without zero-point energy, spin–orbit coupling, a Hubbard U or long-range dispersion forces. Here r²SCAN relaxes each crystal first and searches its magnetic orders. PBE0 then relaxes it again on a coarser k-mesh, and its energy is corrected to the usual mesh by the change that r²SCAN shows between the two. In HSE06, where we tested it, that leaves an error of about 2 meV per atom in an insulator, and up to 20 in a metal. Where both functionals give a crystal no moments and a gap of over 0.15 eV, and r²SCAN shows that the coarser mesh displaces its structure, that is corrected in the same way."}, "values": {"volume_Å3_per_atom": 12.18, "density_g_per_cm3": 3.05, "formation_energy_eV_per_atom": -3.083, "band_gap_eV": 7.26, "least_direct_gap_eV": 7.26, "magnetic_order": "none"}, "structure": {"cell": {"a": 11.126, "b": 6.365, "c": 4.816}, "sites": [["Ca", "4c", 0.2233, 0.25, 0.479], ["Mg", "4a", 0, 0, 0], ["Si", "4c", 0.4192, 0.25, 0.9104], ["O", "4c", 0.0512, 0.25, 0.7475], ["O", "4c", 0.4227, 0.25, 0.2459], ["O", "8d", 0.1467, 0.545, 0.2721]], "relaxed_in": "PBE0", "starting_structure": "a measured one from the Crystallography Open Database", "before_relaxation": {"space_group": "Pnma", "cell": {"a": 11.11, "b": 6.389, "c": 4.828}, "sites": [["Ca", "4c", 0.2232, 0.25, 0.4775], ["Mg", "4a", 0, 0, 0], ["Si", "4c", 0.4184, 0.25, 0.911], ["O", "4c", 0.051, 0.25, 0.746], ["O", "4c", 0.4223, 0.25, 0.2457], ["O", "8d", 0.1475, 0.5457, 0.2733]]}}, "measured": ["Measured at an unlisted temperature: a = 11.110 Å, b = 6.389 Å and c = 4.828 Å (Pilati et al., Acta Crystallographica B, 1995; COD 2101344). The relaxed volume is 0.5% smaller. In the measured cell, the relaxed fractional coordinates put every atom within 0.02 Å of its measured place."], "notes_on_the_results": {"notes": ["Relaxed CaMgSiO₄: space group Pnma, 28 atoms in the primitive cell, 12.18 Å³ per atom, 3.05 g/cm³", "Neighbours: Ca has 6 O at 2.29 to 2.49 Å [CaO₆ octahedron, angles 66 to 110°]. Mg has 6 O (2 at 2.08, 2 at 2.11 and 2 at 2.18 Å) [MgO₆ octahedron, angles 75 to 105°]. Si has 4 O (1 at 1.62, 2 at 1.64 and 1 at 1.65 Å) [SiO₄ tetrahedron, angles 102 to 116°]. O1 has 1 Si at 1.65 Å, 2 Mg at 2.08 Å and 1 Ca at 2.31 Å. O2 has 1 Si at 1.62 Å, 2 Mg at 2.18 Å and 1 Ca at 2.49 Å. O3 has 1 Si at 1.64 Å, 1 Mg at 2.11 Å and 2 Ca at 2.29 and 2.41 Å. The shortest Mg–Si distance is 2.69 Å, Ca–Si 3.01 Å, Mg–Mg 3.18 Å, Ca–Mg 3.47 Å and Si–Si 3.76 Å.", "Formation energy: −3.083 eV per atom, from fcc Ca (space group Fm-3m), hcp Mg (space group P6_3/mmc), Si (space group Fd-3m) and O₂ molecules.", "Magnetism: no moments.", "r²SCAN had relaxed the crystal to 12.14 Å³ per atom.", "Band gap (PBE0): 7.26 eV, direct, at Γ. On this structure r²SCAN's gap is 5.45 eV, and direct."]}, "run_times": {"this_calculation": ["r²SCAN single point (28 atoms, 24 k-points, spin-polarised): 3 s on one H100 GPU.", "r²SCAN single point, 2 runs (28 atoms): 12 s (18 k-points) and 42 s (120 k-points) on 4 vCPUs (Intel Xeon).", "r²SCAN single point (28 atoms, 120 k-points): 7 s on 16 vCPUs (AMD EPYC).", "r²SCAN relaxation (28 atoms, 24 k-points, 4 steps): 16 s on 4 vCPUs (Intel Xeon 6975P-C).", "PBE0 relaxation (28 atoms, 18 k-points, 5 steps): 41 s on 16 vCPUs (AMD EPYC).", "r²SCAN single point with band energies (28 atoms, 24 k-points, bands at 67 k-points): 14 s on 16 vCPUs (AMD EPYC).", "r²SCAN single point with band energies (28 atoms, 24 k-points, bands at 11 k-points): 17 s on 4 vCPUs (Intel Xeon).", "PBE0 single point with band energies (28 atoms, 18 k-points, bands at 1 k-point): 19 s on 16 vCPUs (AMD EPYC).", "Together these used 27 vCPU-minutes and 3 s of an H100."]}}